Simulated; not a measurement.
{"formula": "CuCr2O4", "space_group": "I4_1/amd", "property": "a calculation that gave no result", "of": {"calculation": "a fit to the energies of spin orders", "settings": {"transition": "Curie"}}, "method": {"name": "a fit to the energies of spin orders, for the crystal as relaxed in r²SCAN+U (U = 1 eV on Cr)", "program": "The DFT code for the ground state"}, "notes": ["The remaining notes are on the crystal's structure and ground state.", "r²SCAN binds monovalent Cu in oxides too weakly against divalent Cu and the metal, by about 0.1 eV for each Cu atom in our test against measurement. So it makes Cu₂O unstable against CuO and Cu, though the real one is stable.", "r²SCAN+U can choose the wrong magnetic order, or give one to a crystal that really has none."], "caution": "The crystal's structure or ground state is in some doubt; see the notes after the results.", "structure": {"origin_choice": 2, "cell": {"a": 6.034, "c": 7.817}, "sites": [["Cu", "4a", 0, 0.75, 0.125], ["Cr", "8d", 0, 0, 0.5], ["O", "16h", 0, 0.0357, 0.2483]], "relaxed_in": "r²SCAN+U (U = 1 eV on Cr)", "starting_structure": "a measured one from the Crystallography Open Database"}, "ground_state": {"method": "r²SCAN+U", "program": "dft", "energy_above_hull_meV_per_atom": 15, "magnetic_order": "ferrimagnetic"}, "notes_on_the_results": {"notes": ["The calculation in r²SCAN+U (U = 1 eV on Cr) gave no ordering temperature. The couplings were to be fitted to the energies of collinear orders. 13 runs were made, in cells of up to 28 atoms, of which 3 are left out, for moments that changed their sizes or directions. The k-meshes have 64 to 125 points. That leaves too few to fix the couplings, so there are no values. Spins that turn over or change size with their order don't follow a Heisenberg model.", "The remaining notes are on the crystal's structure and ground state.", "The crystal has moments on Cu, which has no U, and in our tests on such compounds so narrow a gap in r²SCAN+U was typically a seventh of HSE06's."]}, "run_times": {"this_calculation": ["r²SCAN+U single point, 7 runs (spin-polarised): from 13 s to 1.8 min (both of those: 14 atoms, 5×5×5 k-mesh) on 4 vCPUs, summing to 5.6 min.", "r²SCAN+U single point, 6 runs (28 atoms, 64 k-points, spin-polarised): 19 to 87 s each on 16 vCPUs (AMD EPYC), summing to 3.7 min.", "Together these used 82 vCPU-minutes."]}}